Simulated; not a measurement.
{"formula": "Pd2Ag4Au5", "space_group": "C2/m", "property": "relaxed structure and formation energy", "method": {"name": "r²SCAN", "program": "dft", "known_error": "On alloys and other crystals with few anions or none in our tests, it missed measured formation enthalpies by 0.05 eV per atom and volumes by 1.5% on average. Its competing phases and elements may have used any of our builds. Put on one zero, their energies agreed within 0.13 meV per atom in nine of ten, but about one magnetic run in fifty ended in another state."}, "notes": ["A learned potential took the relaxation's first steps, and DFT finished it. No distortion of lower symmetry was looked for, except any that an order of spins or orbitals brings, so the crystal may be unstable against one.", "The values with spin–orbit coupling rest on a further run, with no atom moved. All the others leave it out.", "The hull is built from a list of measured and predicted phases of these elements, in the same method. Most of those were relaxed by a learned potential and then loosely by DFT, which in a few left the potential's cell as it was.", "In our tests the cohesive energies of 22 transition metals missed by 0.4 eV per atom on average, and a compound carries its elements' errors in proportion.", "The states at the Fermi level are averaged over about 0.1 eV.", "A label such as Ag1 counts that element's sites, in the structure's order.", "The formation energy is relative to fcc Pd (ferromagnetic in r²SCAN, unlike the real metal; the moments lower that metal by about 10 meV per Pd atom), fcc Ag and fcc Au.", "Our list of phases has no other structure of this formula, so none was compared."], "values": {"formation_energy_eV_per_atom": -0.046, "energy_above_hull_meV_per_atom": 65, "cohesive_energy_eV_per_atom": 3.39, "band_gap_eV": 0.0, "states_at_fermi_level_per_eV_per_atom": 0.29, "unenhanced_sommerfeld_coefficient_mJ_per_K2_per_mol_of_atoms": 0.69, "density_g_per_cm3": 14.17, "volume_Å3_per_atom": 17.35, "magnetic_order": "none", "formation_energy_with_spin_orbit_eV_per_atom": -0.047, "band_gap_with_spin_orbit_eV": 0.0, "states_at_fermi_level_with_spin_orbit_per_eV_per_atom": 0.3, "dimensions_of_bonding": 3, "is_polar": false, "nearest_neighbours_Å": {"Ag–Au": 2.78, "Pd–Au": 2.8, "Au–Au": 2.83}, "neighbours": {"Pd": "5 Au (2 at 2.80, 1 at 2.88 and 2 at 2.91 Å), 3 Pd at 2.83 Å and 4 Ag (2 at 2.85 and 2 at 2.89 Å) [anticuboctahedron]", "Ag1": "6 Au at 2.78 to 2.98 Å and 5 Ag (2 at 2.83, 2 at 2.95 and 1 at 2.99 Å)", "Ag2": "4 Au (1 at 2.81, 1 at 2.89 and 2 at 2.93 Å), 3 Ag (2 at 2.83 and 1 at 2.99 Å) and 4 Pd (2 at 2.85 and 2 at 2.89 Å)", "Au1": "6 Au (2 at 2.83 and 4 at 2.84 Å), 2 Pd at 2.88 Å and 4 Ag at 2.93 Å [cuboctahedron]", "Au2": "2 Pd at 2.80 Å, 4 Ag (2 at 2.81 and 2 at 2.98 Å) and 5 Au (2 at 2.83, 1 at 2.84 and 2 at 2.85 Å)", "Au3": "4 Ag (1 at 2.78, 1 at 2.89 and 2 at 2.91 Å), 5 Au (2 at 2.83 and 3 at 2.84 Å) and 2 Pd at 2.91 Å"}, "lowest_mixture_of_other_formulas": [{"formula": "PdAgAu2", "space_group": "P4/mmm", "share_of_atoms": 0.529, "formation_energy_eV_per_atom": -0.122, "structure_is_from": "Alexandria"}, {"formula": "PdAg6Au5", "space_group": "Immm", "share_of_atoms": 0.397, "formation_energy_eV_per_atom": -0.095, "structure_is_from": "Alexandria"}, {"formula": "Pd2Ag4Au3", "space_group": "C2/m", "share_of_atoms": 0.074, "formation_energy_eV_per_atom": -0.115, "structure_is_from": "Alexandria"}], "energy_above_that_mixture_meV_per_atom": 65}, "structure": {"cell": {"a": 18.387, "b": 2.833, "c": 7.335, "beta": 92.54}, "sites": [["Pd", "4i", 0.0555, 0, 0.3728], ["Ag", "4i", 0.2657, 0, 0.174], ["Ag", "4i", 0.4244, 0, 0.2852], ["Au", "2a", 0, 0, 0], ["Au", "4i", 0.3157, 0, 0.5421], ["Au", "4i", 0.3696, 0, 0.9103]], "relaxed_in": "r²SCAN", "before_relaxation": {"source": "a calculated one from the Alexandria database", "space_group": "C2/m", "cell": {"a": 18.521, "b": 2.877, "c": 7.403, "beta": 92.53}, "sites": [["Pd", "4i", 0.0553, 0, 0.3738], ["Ag", "4i", 0.2656, 0, 0.174], ["Ag", "4i", 0.4241, 0, 0.2841], ["Au", "2a", 0, 0, 0], ["Au", "4i", 0.3156, 0, 0.5429], ["Au", "4i", 0.37, 0, 0.9093]]}}, "notes_on_the_results": {"notes": ["No lower state came from starting with parallel or opposed spins."]}, "run_times": {"relaxation_and_ground_state": ["The learned potential PET-MAD, first guess at the structure, which DFT may not use (11 atoms): 11 s on 4 vCPUs (AMD EPYC).", "r²SCAN single point, 5 runs (11 atoms): from 18 s (240 k-points, light settings) to 25 s (225 k-points, light settings) on 4 vCPUs (Intel Xeon), summing to 1.9 min.", "r²SCAN single point, 9 runs: from 12 s (11 atoms, 225 k-points, spin-polarised, light settings) to 81 s (22 atoms, 120 k-points, spin-polarised, light settings) on 16 vCPUs (Intel Xeon), summing to 6.0 min.", "r²SCAN relaxation (11 atoms, 225 k-points, 5 steps): 13 s on 16 vCPUs (Intel Xeon).", "r²SCAN single point with band energies (11 atoms, 270 k-points, bands at 333 k-points): 34 s on 16 vCPUs (Intel Xeon).", "r²SCAN single point with density of states (11 atoms, 120 k-points, 960-point k-mesh for the density of states): 19 s on 16 vCPUs (Intel Xeon).", "r²SCAN+SOC single point with density of states (11 atoms, 120 k-points, 960-point k-mesh for the density of states): 65 s on 16 vCPUs (Intel Xeon).", "Together these used 2.3 vCPU-hours."]}}